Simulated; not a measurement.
{"material": "amorphous Sc₀.₈Nb₀.₂O₁.₇ on GaN", "family": "amorphous insulators on GaN and silicon carbide", "design": {"channel": "GaN", "host": "Sc", "guest": "Nb", "share": 0.2, "nitrogen": 0}, "what": "one cell of amorphous Sc₀.₈Nb₀.₂O₁.₇", "formula": "Nb8Sc32O68", "method": "Quenched from the melt with the learned potential PET-MAD, which also gave the vibrations, and relaxed with its cell in r²SCAN (our DFT code). The gap with vibrations is from one snapshot, so its difference from the gap at rest is noisy. A gap is at Γ. It passes over one filled level for every 20 anions, and up to as many empty ones that are spread over fewer than ten atoms. Our DFT code is version 0.2.0, and VASP is version 6.6.1, in our patched build r10. PET-MAD gives forces in two ways, as the gradient of its energy and by a quicker direct prediction, which needn't agree with it. This cell was quenched with the gradient, and the glasses in the method's own check against measurements with the direct forces. The optical permittivity is from r²SCAN in VASP.", "check_against_measurements": {"summary": "Barriers for holes were compared with 18 photoemission values from three groups, mostly of simple oxides on GaN. A change of insulator within one group's values was 0.63 eV off, against 1.03 eV for predicting no change, but among the metal oxides alone it was hardly better than predicting no change. Barriers for electrons failed the same check (1.6 eV off, no better than no change), and oxynitrides, the interface's own dipole and the other properties are unchecked.", "properties": {"barrier for holes": {"bar": "missed, with an error in a change of 0.63 eV, where 0.5 was allowed and predicting no change gives 1.03", "least_change_taken_as_resolved": "0.65 eV"}}, "failed": {"barrier for electrons": "an error in a change of 1.63 eV, against a bar of 0.50 and 1.60 for predicting no change"}}, "known_limit": "Against 12 measured cases on GaN and SiC, ten of this method's conduction edges were within about 0.8 eV, as often high as low. MgO's was about 3 eV too low, and that of an oxide of Al and Ti 1.5 eV too high. So a change in the barrier for electrons between insulators was no better than predicting none.", "caveats": ["By our own rule, a cell is partly crystallised if its cations' strongest Bragg peak is over half a perfect crystal's. Glassy ones have 0.15 to 0.4 of it, and some lie between.", "The hybrid's gaps of these glasses can miss those of real films by about 2 eV either way. Silica's is 9.9 eV against a measured 8.9 (Afanas'ev and Stesmans, 2000), and MgO's barriers on GaN are 2.3 eV for holes and 0.1 for electrons, against a measured 1.2 and 2.8 (Supardan and colleagues, 2019)."], "quench_ps": 13.8, "partly_crystallised": false, "density_g_cm3": 3.814, "optical_permittivity_zz": 4.033, "gap_ev": {"r2scan": 3.905, "hse06": 4.963, "dielectric_dependent_pbe0": 5.713, "dielectric_dependent_pbe0_with_vibrations": 5.406}, "cations": {"Nb": {"anions_around": 5.625, "median_bond_angstrom": 1.961}, "Sc": {"anions_around": 5.719, "median_bond_angstrom": 2.094}}, "largest_force_left_ev_angstrom": 0.026, "structure_from_learned_potential": {"lattice_angstrom": [[11.278, 0.0, 0.0], [0.0, 11.278, 0.0], [0.0, 0.0, 11.278]], "sites_fractional": [["O", 0.7338, 0.3661, 0.7468], ["O", 0.097, 0.4141, 0.2931], ["Nb", 0.4711, 0.5597, 0.8011], ["O", 0.9387, 0.9446, 0.6517], ["O", 0.4189, 0.5868, 0.3649], ["O", 0.0325, 0.2607, 0.5793], ["O", 0.7407, 0.89, 0.7633], ["O", 0.808, 0.5602, 0.9714], ["O", 0.2435, 0.0349, 0.1983], ["Sc", 0.9427, 0.5878, 0.8572], ["O", 0.7516, 0.825, 0.0552], ["Sc", 0.4743, 0.6864, 0.2354], ["O", 0.5083, 0.9513, 0.9185], ["Sc", 0.7728, 0.7093, 0.3899], ["O", 0.3445, 0.4635, 0.1474], ["Sc", 0.5708, 0.9341, 0.506], ["O", 0.6384, 0.3884, 0.155], ["Sc", 0.6928, 0.9569, 0.9335], ["Sc", 0.742, 0.4272, 0.3074], ["O", 0.5874, 0.5803, 0.6614], ["O", 0.1264, 0.5676, 0.8368], ["O", 0.5827, 0.4531, 0.9052], ["Sc", 0.1233, 0.703, 0.4515], ["Sc", 0.9404, 0.7657, 0.6489], ["Sc", 0.8148, 0.1637, 0.4139], ["Sc", 0.4872, 0.5139, 0.5106], ["O", 0.3657, 0.8208, 0.2108], ["O", 0.3819, 0.3675, 0.4299], ["Sc", 0.2134, 0.5549, 0.6677], ["O", 0.4418, 0.2284, 0.7947], ["Sc", 0.8807, 0.1173, 0.0944], ["Sc", 0.4307, 0.8295, 0.8289], ["Sc", 0.016, 0.3287, 0.9836], ["Nb", 0.4864, 0.4336, 0.061], ["Nb", 0.7967, 0.0366, 0.6887], ["O", 0.1306, 0.8429, 0.3381], ["O", 0.7287, 0.0162, 0.5392], ["O", 0.3901, 0.5032, 0.661], ["O", 0.6882, 0.5359, 0.4398], ["Nb", 0.2648, 0.2575, 0.7972], ["O", 0.515, 0.1359, 0.5562], ["O", 0.8293, 0.5737, 0.2408], ["Sc", 0.7534, 0.3989, 0.9285], ["Nb", 0.3019, 0.8702, 0.5966], ["O", 0.6444, 0.7369, 0.2523], ["O", 0.2186, 0.3715, 0.6964], ["O", 0.0046, 0.7291, 0.1347], ["Nb", 0.173, 0.0533, 0.0561], ["Sc", 0.3891, 0.9763, 0.2956], ["O", 0.1378, 0.9, 0.9969], ["Sc", 0.2173, 0.5151, 0.9895], ["O", 0.4552, 0.1612, 0.2942], ["O", 0.7805, 0.2126, 0.5989], ["Sc", 0.599, 0.2403, 0.6918], ["O", 0.298, 0.1069, 0.9607], ["O", 0.6702, 0.7801, 0.5209], ["O", 0.2319, 0.687, 0.0196], ["O", 0.9307, 0.1435, 0.7484], ["Sc", 0.6985, 0.9208, 0.2176], ["Sc", 0.7226, 0.653, 0.1044], ["O", 0.2911, 0.7192, 0.5399], ["O", 0.9365, 0.3933, 0.833], ["O", 0.5469, 0.5949, 0.0964], ["O", 0.1643, 0.9454, 0.555], ["O", 0.6478, 0.2675, 0.3583], ["O", 0.3771, 0.4669, 0.9193], ["Sc", 0.0114, 0.563, 0.202], ["Sc", 0.7353, 0.4943, 0.6106], ["O", 0.4855, 0.2618, 0.0562], ["O", 0.8251, 0.8662, 0.3204], ["O", 0.874, 0.3285, 0.3676], ["O", 0.2696, 0.8783, 0.7675], ["O", 0.7737, 0.1027, 0.244], ["Sc", 0.0265, 0.3895, 0.4528], ["O", 0.1004, 0.7057, 0.6558], ["Sc", 0.4783, 0.1221, 0.9419], ["Nb", 0.9049, 0.3024, 0.687], ["O", 0.5657, 0.9547, 0.3264], ["Sc", 0.261, 0.4814, 0.3267], ["O", 0.9677, 0.0781, 0.4398], ["Sc", 0.1645, 0.7519, 0.8614], ["O", 0.8189, 0.6402, 0.7082], ["O", 0.1868, 0.1333, 0.7308], ["O", 0.5593, 0.7019, 0.8473], ["O", 0.9046, 0.4419, 0.5849], ["Sc", 0.6079, 0.2005, 0.1859], ["O", 0.3381, 0.6659, 0.8028], ["O", 0.9805, 0.7609, 0.8675], ["Sc", 0.6579, 0.7446, 0.6948], ["O", 0.1869, 0.3269, 0.9296], ["O", 0.1574, 0.519, 0.494], ["O", 0.6738, 0.1081, 0.7971], ["O", 0.1702, 0.6292, 0.2762], ["Sc", 0.0593, 0.078, 0.6091], ["O", 0.056, 0.1732, 0.0587], ["O", 0.4859, 0.8579, 0.6615], ["Nb", 0.4968, 0.2463, 0.4348], ["O", 0.8435, 0.2829, 0.0298], ["O", 0.5763, 0.3618, 0.5592], ["Sc", 0.1829, 0.7795, 0.1728], ["O", 0.9909, 0.9823, 0.1589], ["O", 0.8607, 0.0088, 0.9607], ["O", 0.0453, 0.4867, 0.0493], ["Sc", 0.9463, 0.8567, 0.0248], ["O", 0.6309, 0.0688, 0.0672], ["O", 0.9414, 0.7163, 0.4726], ["Sc", 0.9855, 0.9382, 0.3308], ["O", 0.3874, 0.9476, 0.4694]]}, "structure_after_r2scan": {"lattice_angstrom": [[11.236, 0.085, -0.156], [0.085, 11.573, 0.042], [-0.156, 0.042, 10.952]], "sites_fractional": [["O", 0.7368, 0.3647, 0.7527], ["O", 0.093, 0.4174, 0.2872], ["Nb", 0.4737, 0.5619, 0.7992], ["O", 0.9437, 0.945, 0.6588], ["O", 0.4169, 0.5856, 0.3601], ["O", 0.0314, 0.2589, 0.5809], ["O", 0.7397, 0.8889, 0.7567], ["O", 0.8037, 0.5578, 0.9759], ["O", 0.2341, 0.0343, 0.2067], ["Sc", 0.9486, 0.5806, 0.8718], ["O", 0.7513, 0.8268, 0.0496], ["Sc", 0.4712, 0.6893, 0.2334], ["O", 0.5049, 0.9495, 0.9212], ["Sc", 0.7722, 0.7089, 0.3904], ["O", 0.3417, 0.4584, 0.1458], ["Sc", 0.5748, 0.9361, 0.51], ["O", 0.6477, 0.3862, 0.1418], ["Sc", 0.688, 0.954, 0.9263], ["Sc", 0.7425, 0.4299, 0.3052], ["O", 0.5878, 0.5822, 0.6604], ["O", 0.1276, 0.5669, 0.8337], ["O", 0.5802, 0.4521, 0.9015], ["Sc", 0.1178, 0.7004, 0.4527], ["Sc", 0.9406, 0.7669, 0.6591], ["Sc", 0.8168, 0.1691, 0.4148], ["Sc", 0.4925, 0.5109, 0.5058], ["O", 0.3617, 0.8236, 0.2109], ["O", 0.3805, 0.3666, 0.4224], ["Sc", 0.2152, 0.5535, 0.6696], ["O", 0.4412, 0.2294, 0.7975], ["Sc", 0.877, 0.112, 0.085], ["Sc", 0.4319, 0.8251, 0.8332], ["Sc", 0.0192, 0.3287, 0.0011], ["Nb", 0.4844, 0.431, 0.0587], ["Nb", 0.802, 0.0377, 0.6931], ["O", 0.1203, 0.8368, 0.3371], ["O", 0.7335, 0.0192, 0.5373], ["O", 0.3912, 0.5043, 0.6561], ["O", 0.6858, 0.5354, 0.4408], ["Nb", 0.2657, 0.263, 0.8045], ["O", 0.5171, 0.1401, 0.5569], ["O", 0.8247, 0.578, 0.2417], ["Sc", 0.7518, 0.3993, 0.9414], ["Nb", 0.3025, 0.8717, 0.5919], ["O", 0.641, 0.742, 0.2465], ["O", 0.2179, 0.3744, 0.6991], ["O", 0.9998, 0.7279, 0.1259], ["Nb", 0.1716, 0.0478, 0.054], ["Sc", 0.3919, 0.9782, 0.2916], ["O", 0.1378, 0.896, 0.9965], ["Sc", 0.2178, 0.515, 0.9926], ["O", 0.4624, 0.1592, 0.2893], ["O", 0.7805, 0.2116, 0.6041], ["Sc", 0.5999, 0.2419, 0.6951], ["O", 0.2999, 0.1051, 0.9686], ["O", 0.6702, 0.7825, 0.5203], ["O", 0.2335, 0.6837, 0.0199], ["O", 0.9356, 0.1435, 0.7548], ["Sc", 0.6997, 0.921, 0.2166], ["Sc", 0.7158, 0.6581, 0.0983], ["O", 0.2904, 0.728, 0.5279], ["O", 0.9407, 0.3894, 0.8425], ["O", 0.5428, 0.5891, 0.0991], ["O", 0.1683, 0.9564, 0.5505], ["O", 0.6484, 0.2736, 0.3555], ["O", 0.3738, 0.4674, 0.9141], ["Sc", 0.0056, 0.5692, 0.2], ["Sc", 0.7405, 0.4973, 0.6182], ["O", 0.4863, 0.2638, 0.0537], ["O", 0.8279, 0.8631, 0.3218], ["O", 0.8748, 0.3306, 0.3665], ["O", 0.2711, 0.8758, 0.7681], ["O", 0.776, 0.1017, 0.245], ["Sc", 0.0271, 0.389, 0.4557], ["O", 0.1071, 0.7136, 0.656], ["Sc", 0.4789, 0.1189, 0.9435], ["Nb", 0.9054, 0.2995, 0.6935], ["O", 0.568, 0.9532, 0.3253], ["Sc", 0.2582, 0.4821, 0.3245], ["O", 0.9673, 0.0805, 0.4425], ["Sc", 0.1661, 0.7503, 0.8554], ["O", 0.8196, 0.6375, 0.7114], ["O", 0.189, 0.141, 0.7388], ["O", 0.5631, 0.699, 0.8538], ["O", 0.9063, 0.438, 0.5893], ["Sc", 0.6145, 0.202, 0.183], ["O", 0.3388, 0.6651, 0.7999], ["O", 0.9798, 0.7549, 0.8612], ["Sc", 0.6597, 0.7421, 0.6968], ["O", 0.1883, 0.3284, 0.9419], ["O", 0.1541, 0.5208, 0.4944], ["O", 0.6715, 0.1036, 0.7958], ["O", 0.167, 0.6291, 0.2734], ["Sc", 0.0618, 0.0799, 0.6132], ["O", 0.0529, 0.1636, 0.0493], ["O", 0.4865, 0.8547, 0.6635], ["Nb", 0.4974, 0.2482, 0.4318], ["O", 0.847, 0.2811, 0.0396], ["O", 0.5767, 0.3601, 0.559], ["Sc", 0.1798, 0.778, 0.1714], ["O", 0.9843, 0.9785, 0.1536], ["O", 0.8576, 0.0064, 0.9451], ["O", 0.0394, 0.4961, 0.0416], ["Sc", 0.943, 0.8563, 0.0161], ["O", 0.6357, 0.0715, 0.0618], ["O", 0.9368, 0.7088, 0.4796], ["Sc", 0.9836, 0.9423, 0.3322], ["O", 0.391, 0.9529, 0.4691]]}, "run_times": ["r²SCAN and HSE06 on the channel's crystal in our DFT code (4 atoms): 11 s on 16 vCPUs (Intel Xeon).", "melt and quench of the insulator on the channel with PET-MAD, 10 runs (285 atoms): 665 to 1,555 s each on 16 vCPUs (AMD EPYC, Intel Xeon).", "r²SCAN relaxation of the stack in our DFT code, 10 runs (375 atoms): 385 to 1,239 s each on 16 vCPUs (AMD EPYC, Intel Xeon).", "melt, quench and vibrations of the glass with PET-MAD, on its energy's gradient, 6 runs (108 atoms): 3,341 to 3,578 s each on 4 vCPUs (AMD EPYC).", "r²SCAN relaxation of the glass in our DFT code, 6 runs (108 atoms): 97 to 418 s each on 16 vCPUs (AMD EPYC, Intel Xeon).", "levels of the glass in our DFT code, once with HSE06 and twice with dielectric-dependent PBE0, 6 runs (108 atoms): 257 to 333 s each on 16 vCPUs (AMD EPYC)."]}